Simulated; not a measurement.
{"formula": "LiBa4Ga5Se12", "space_group": "P-42_1c", "property": "formation and cohesive energy", "units": {"formation energy": "eV per atom", "cohesive energy": "eV per atom"}, "notes": ["The measured volume is a single paper's, mostly at room temperature, and other papers' can differ from it by 1 or 2%.", "These energies are for 0 K, without zero-point motion, and without spin–orbit coupling unless their method names it.", "The starting structure is a measured one from the Crystallography Open Database, with 44 atoms in the primitive cell.", "A method without structure_from relaxed the crystal itself. Its time sums all of its runs on this crystal, with any search of magnetic orders. A method with structure_from starts from that ground state, whose runs its time leaves out, and so does one with relaxed_again_from, which then relaxes the crystal by its own method. Runs on elements and free atoms, which many crystals share, are mostly left out too. Machines differ, so like runs' times can differ severalfold. K-points are counted before symmetry."], "calculated": {"the local density approximation": [{"method": "LDA", "program": "our DFT code", "notes": ["Its PAW files were made for PBE, and in tests two programs' LDA formation energies typically differed by 0.01 eV per atom, and by 0.02 in oxides."], "values": {"formation energy": -1.229}, "volume_above_measured_percent": -4.6, "vCPU_hours": 0.85, "longest_run": "Our DFT code, LDA single point (44 atoms, 32 k-points): 3.0 min on 4 vCPUs (Intel Xeon)"}], "GGAs": [{"method": "AM05", "program": "VASP 6.6.1", "values": {"formation energy": -1.215}, "volume_above_measured_percent": 1.0}, {"method": "BLYP", "program": "our DFT code", "values": {"formation energy": -1.266}, "volume_above_measured_percent": 12.2, "vCPU_hours": 0.99, "longest_run": "Our DFT code, BLYP single point (44 atoms, 32 k-points): 3.4 min on 4 vCPUs (Intel Xeon)"}, {"method": "PBE", "program": "VASP 6.6.1", "values": {"formation energy": -1.23}, "volume_above_measured_percent": 5.1}, {"method": "PBE", "program": "our DFT code", "values": {"formation energy": -1.232}, "volume_above_measured_percent": 5.0, "vCPU_hours": 0.8, "longest_run": "Our DFT code, PBE single point (44 atoms, 32 k-points): 3.3 min on 4 vCPUs (Intel Xeon)"}, {"method": "PBEsol", "program": "our DFT code", "values": {"formation energy": -1.22}, "volume_above_measured_percent": -1.0, "vCPU_hours": 0.8, "longest_run": "Our DFT code, PBEsol single point with band energies (44 atoms, 8 k-points, bands at 5 k-points): 2.6 min on 4 vCPUs (Intel Xeon)"}, {"method": "PBEsol", "program": "VASP 6.6.1", "values": {"formation energy": -1.217}, "volume_above_measured_percent": -0.9}, {"method": "revPBE", "program": "our DFT code", "values": {"formation energy": -1.196}, "volume_above_measured_percent": 8.9, "vCPU_hours": 0.88, "longest_run": "Our DFT code, revPBE single point (44 atoms, 8 k-points, spin-polarised): 2.1 min on 4 vCPUs (Intel Xeon)"}, {"method": "RPBE", "program": "our DFT code", "values": {"formation energy": -1.187}, "volume_above_measured_percent": 10.4, "vCPU_hours": 0.98, "longest_run": "Our DFT code, RPBE single point (44 atoms, 32 k-points): 3.4 min on 4 vCPUs (Intel Xeon)"}], "GGAs with dispersion forces": [{"method": "BEEF-vdW", "program": "VASP 6.6.1", "values": {"formation energy": -1.261}, "volume_above_measured_percent": 7.0}, {"method": "optB86b-vdW", "program": "VASP 6.6.1", "values": {"formation energy": -1.251}, "volume_above_measured_percent": 1.3}, {"method": "optB88-vdW", "program": "VASP 6.6.1", "values": {"formation energy": -1.278}, "volume_above_measured_percent": 3.0}, {"method": "PBE+D3", "program": "our DFT code", "values": {"formation energy": -1.243}, "volume_above_measured_percent": -0.2, "vCPU_hours": 0.86, "longest_run": "Our DFT code, PBE+D3 single point with band energies (44 atoms, 8 k-points, bands at 5 k-points): 2.6 min on 4 vCPUs (Intel Xeon)"}, {"method": "rev-vdW-DF2", "program": "VASP 6.6.1", "values": {"formation energy": -1.243}, "volume_above_measured_percent": 1.6}, {"method": "revPBE+D3", "program": "our DFT code", "values": {"formation energy": -1.241}, "volume_above_measured_percent": -1.3, "vCPU_hours": 0.92, "longest_run": "Our DFT code, revPBE+D3 single point with band energies (44 atoms, 8 k-points, bands at 5 k-points): 2.5 min on 4 vCPUs (Intel Xeon)"}, {"method": "rVV10", "program": "VASP 6.6.1", "values": {"formation energy": -1.219}, "volume_above_measured_percent": 4.9}, {"method": "vdW-DF-cx", "program": "VASP 6.6.1", "values": {"formation energy": -1.238}, "volume_above_measured_percent": -0.2}, {"method": "vdW-DF2", "program": "VASP 6.6.1", "values": {"formation energy": -1.265}, "volume_above_measured_percent": 12.5}, {"method": "vdW-DF3-opt2", "program": "VASP 6.6.1", "values": {"formation energy": -1.239}, "volume_above_measured_percent": 0.9}], "meta-GGAs": [{"method": "LAK", "program": "VASP 6.6.1", "values": {"formation energy": -1.416}, "volume_above_measured_percent": 6.7}, {"method": "MS2", "program": "VASP 6.6.1", "values": {"formation energy": -1.309}, "volume_above_measured_percent": 1.9}, {"method": "r²SCAN", "program": "our DFT code", "values": {"formation energy": -1.441, "cohesive energy": 3.91}, "volume_above_measured_percent": 2.6, "vCPU_hours": 0.8, "longest_run": "Our DFT code, r²SCAN single point with band energies (44 atoms, 8 k-points, bands at 46 k-points): 76 s on 16 vCPUs (AMD EPYC)"}, {"method": "r²SCAN", "program": "VASP 6.6.1", "values": {"formation energy": -1.437, "cohesive energy": 3.9}, "volume_above_measured_percent": 2.6}, {"method": "r²SCAN+D3", "program": "our DFT code", "values": {"formation energy": -1.45}, "volume_above_measured_percent": 0.4, "vCPU_hours": 0.76, "longest_run": "Our DFT code, r²SCAN+D3 single point with band energies (44 atoms, 8 k-points, bands at 46 k-points): 74 s on 16 vCPUs (AMD EPYC)"}, {"method": "r²SCAN+D4", "program": "our DFT code", "values": {"formation energy": -1.439}, "volume_above_measured_percent": 1.0, "vCPU_hours": 0.76, "longest_run": "Our DFT code, r²SCAN+D4 single point with band energies (44 atoms, 8 k-points, bands at 46 k-points): 76 s on 16 vCPUs (AMD EPYC)"}, {"method": "r²SCAN+rVV10", "program": "our DFT code", "values": {"formation energy": -1.441, "cohesive energy": 4.08}, "volume_above_measured_percent": 0.5, "vCPU_hours": 1.2, "longest_run": "Our DFT code, r²SCAN+rVV10 single point with band energies (44 atoms, 8 k-points, bands at 46 k-points): 2.4 min on 16 vCPUs (AMD EPYC)"}, {"method": "SCAN", "program": "VASP 6.6.1", "values": {"formation energy": -1.382}, "volume_above_measured_percent": 2.0}], "hybrid functionals": [{"method": "B3LYP", "program": "our DFT code", "values": {"formation energy": -1.429}, "volume_above_measured_percent": 8.5, "vCPU_hours": 3.1, "longest_run": "Our DFT code, B3LYP relaxation (44 atoms, 4 k-points, 7 steps): 2.5 min on 32 vCPUs (AMD EPYC)"}, {"method": "HSE06", "program": "our DFT code", "values": {"formation energy": -1.395}, "volume_above_measured_percent": 2.9, "vCPU_hours": 3.7, "longest_run": "Our DFT code, HSE06 relaxation (44 atoms, 4 k-points, 5 steps): 2.9 min on 32 vCPUs (AMD EPYC)"}, {"method": "HSE06", "program": "VASP 6.6.1", "values": {"formation energy": -1.392}, "volume_above_measured_percent": 2.7}, {"method": "HSE06+D3", "program": "our DFT code", "values": {"formation energy": -1.446}, "volume_above_measured_percent": -3.3, "vCPU_hours": 2.6, "longest_run": "Our DFT code, HSE06+D3 relaxation (44 atoms, 4 k-points, 7 steps): 1.9 min on 32 vCPUs (AMD EPYC)"}, {"method": "HSEsol", "program": "our DFT code", "values": {"formation energy": -1.406}, "volume_above_measured_percent": -1.0, "vCPU_hours": 8.3, "longest_run": "Our DFT code, HSEsol relaxation (44 atoms, 4 k-points, 4 steps): 9.2 min on 32 vCPUs (AMD EPYC)"}, {"method": "PBE0", "program": "our DFT code", "values": {"formation energy": -1.415}, "volume_above_measured_percent": 2.6, "vCPU_hours": 3.6, "longest_run": "Our DFT code, PBE0 relaxation (44 atoms, 4 k-points, 5 steps): 3.5 min on 32 vCPUs (AMD EPYC)"}, {"method": "r²SCAN0", "program": "our DFT code", "values": {"formation energy": -1.545}, "volume_above_measured_percent": 1.6, "vCPU_hours": 3.2, "longest_run": "Our DFT code, r²SCAN0 relaxation (44 atoms, 4 k-points, 4 steps): 2.2 min on 32 vCPUs (AMD EPYC)"}, {"method": "r²SCANh", "program": "our DFT code", "values": {"formation energy": -1.485}, "volume_above_measured_percent": 2.2, "vCPU_hours": 2.5, "longest_run": "Our DFT code, r²SCAN single point with band energies (44 atoms, 8 k-points, bands at 46 k-points): 90 s on 16 vCPUs (AMD EPYC)"}]}, "without_a_value": [{"methods": ["r²SCAN in ABINIT"], "why": "It gave no result. Our own script stopped ABINIT's run of band energies, because its log had been silent for 30 minutes. But ABINIT logs only the first k-point of such a run, so it was probably still working. That is listed as an error, though the stop was ours."}, {"methods": ["revTPSS in VASP"], "why": "Our set-up doesn't run it."}, {"methods": ["r²SCAN-L in VASP"], "why": "Our set-up doesn't run it."}, {"methods": ["OFR2 in VASP"], "why": "Our set-up doesn't run it."}]}